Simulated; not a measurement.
{"formula": "AlAsO4", "space_group": "P3_121", "property": "point defect", "of": {"defect": "interstitial H"}, "method": {"name": "r²SCAN supercell at one k-point, searched from several starting structures in PBEsol, corrected for its size, and set against HSE06's band edges", "program": "VASP 6.6.1, with our DFT code for the band edges and the permittivity, and pydefect 0.10.1 for the correction", "known_error": "This sort of defect wasn't checked systematically, but donors' levels deeper than 0.1 eV were 0.4 eV from measured ones on average, and anion vacancies' 0.6 eV; formation energies were 0.5 eV off for Schottky and Frenkel pairs, nearly all in halides, and a like calculation of neutral oxygen vacancies was 0.8 eV off."}, "notes": ["Charges from +1 to −1 were calculated, in a supercell of 72 atoms whose images lie 10.1 Å apart. There, at one k-point, VASP relaxed twelve defect structures with PBEsol, and then, with r²SCAN, the best at each charge that the defect held. A relaxation stops, often at its first step in the second functional, once it is predicted to gain under 4 meV more in the first or 8 meV in the second, and that gain is counted. One that runs out of steps may have up to 50 meV left. The size correction (after Kumagai and Oba) uses a static permittivity of 4.9 to 5.0 by axis.", "The remaining notes are on the crystal's structure and ground state.", "The gap in r²SCAN is typically 20 to 30% too narrow, by our tests."], "caution": "Some of these results are doubtful; see the notes after them.", "values": {"host_band_gap_eV": 6.28, "stable_charges": [1, 0, -1], "transition_levels": [{"charges": "+1/0", "above_valence_band_eV": 4.16, "below_conduction_band_eV": 2.12}, {"charges": "0/-1", "above_valence_band_eV": 4.33, "below_conduction_band_eV": 1.95}], "formation_energy_with_fermi_level_at_valence_band_top_eV": {"+1": -2.15, "0": 2.01, "-1": 6.34}, "formation_energy_with_fermi_level_in_mid_gap_eV": 0.99, "growth_for_these_energies": {"favours_the_defect": "most", "chemical_potentials_from_elements_at_0_K_eV": {"H": -0.89}, "in_equilibrium_with": ["solid As₂O₃ from the Materials Project", "solid AlO(OH) from the Materials Project", "solid Al₂(AsO₄)(OH)₃ (structure by analogy)"]}, "unpaired_electrons": {"+1": 0, "0": 1, "-1": 0}, "capture_of_a_carrier": {"charge_before": 0, "captures": "hole", "zero_phonon_line_eV": 4.16, "relaxation_energy_eV": 2.32, "mean_phonon_energy_meV": null, "huang_rhys_factor": null, "classical_barrier_to_nonradiative_capture_eV": null, "emission_peak_if_radiative_eV": 1.84, "emission_width_at_300_K_eV": 0.93}}, "structure": {"cell": {"a": 5.035, "c": 11.265}, "sites": [["Al", "3a", 0.4576, 0, "1/3"], ["As", "3b", 0.4557, 0, "5/6"], ["O", "6c", 0.1087, 0.7019, 0.2809], ["O", "6c", 0.1178, 0.7138, 0.7866]], "relaxed_in": "r²SCAN", "starting_structure": "a measured one from the Crystallography Open Database"}, "ground_state": {"method": "r²SCAN", "program": "our DFT code", "energy_above_hull_meV_per_atom": 0, "magnetic_order": "none"}, "notes_on_the_results": {"notes": ["Aligned by the mean electrostatic potential, HSE06's valence-band top lies 0.87 eV below r²SCAN's, and its conduction-band bottom 0.40 eV above r²SCAN's, whose gap is 5.01 eV with the supercell's settings. Unless it is said below, a deep level stays put while those edges move, so its depth changes by that edge's shift.", "At a charge of +1, it has 1 O at 1.03 Å. At a charge of 0, with one unpaired electron and 78% of the atoms' spin on one As and two O, it has 1 O at 0.99 Å. At a charge of −1, it has 1 O at 0.97 Å, and one O atom has moved 1.2 Å towards it.", "From H₂ gas at 1000 K and 1 bar, whatever else that would form, H⁺ costs −2.33 eV with the Fermi level at the valence-band top.", "At a charge of 0 the defect can capture a hole from the valence-band top, which frees 4.16 eV. The atoms then rearrange, by 9.0 amu^½ Å in mass-weighted distance, and give 2.32 eV to phonons, so the emission peaks at 1.84 eV. Of that relaxation, 0.30 eV is the correction for the cell's size, mostly for the ions' polarisation beyond it. The motion and its forces are only those within the cell. An atom moves by 1.5 Å or more, so that distance is too long if a like site lies nearer. By the forces that set off that motion, the phonons' mean energy is 51 meV, and so the Huang–Rhys factor is 45. That makes the band 0.81 eV wide at half its height in the cold, and 0.93 eV at 300 K. The two states' parabolas cross 0.36 eV up, which is the classical barrier to capture without light. Any error in HSE06's gap passes into these energies. One pair of parabolas doesn't describe so long a move, so the phonons' energy, the Huang–Rhys factor and the barrier can't be trusted. The hole is taken from its band's edge, though by this method it first traps itself in this crystal, by 0.84 eV, which would lower the zero-phonon line by as much. In our tests in GaN, this method's emission peaks were 0.15 to 0.9 eV too low.", "In r²SCAN the lowest state at a charge of −1 came from the proton's own structure, and lies 1.08 eV below the best from the other starting structures. From +1 to that state the H stays bonded to O, and one As–O bond lengthens from 1.80 to 2.61 Å.", "H is bonded at −1 as it is at +1, so it isn't a hydride there, and the two electrons are on the host.", "H₂ and O₂ are taken as no richer than at 1000 K and 1 bar, and all else is at 0 K. Steam and hydrogen's other gaseous compounds are counted only as solids at 0 K, so in a crystal that hydrogen reduces easily the true formation energy is higher. With the Fermi level less than 2.15 eV above the valence-band top its energy is below zero, so it would form until it had pushed the Fermi level back.", "The charge 0 is stable by only 0.09 eV, which is within this method's error, so it may not be stable at all. Only a few of its possible places were calculated, so a lower one may have been missed. Only the nearest neighbours are listed, so longer bonds may be left out. HSE06 often makes so wide a gap too narrow, by a few tenths of an eV or, in the widest, by over 2 eV, so levels may lie further from one edge or both than is given, and one just inside the true gap may be missed. The edges' error also passes into the formation energies of charged states, and of those with a shallow or localised carrier."]}, "run_times": {"this_property": ["Our DFT code, r²SCAN single point (18 atoms, 50 k-points): 6 s on 4 vCPUs (Intel Xeon).", "Our DFT code, HSE06 single point with band energies (18 atoms, 36 k-points, bands at 1 k-point): 31 s on 16 vCPUs (Intel Xeon).", "Our DFT code, r²SCAN single point with band energies (18 atoms, 72 k-points, bands at 4 k-points): 9 s on 4 vCPUs (Intel Xeon).", "Our DFT code, r²SCAN DFPT Γ-point phonons, permittivity and Born charges with their ground state (18 atoms, 50 k-points, 72-point k-mesh for the field's response in a reduced basis): 7.9 min on 16 vCPUs (Intel Xeon).", "pydefect, finite-size charge corrections, 15 runs: 2 to 4 s each on 4 vCPUs (Intel Xeon), summing to 37 s.", "Its runs, timed or not, include those on the perfect crystal, and any on an element, but not those behind its hull of competing phases."]}}